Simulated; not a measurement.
{"title": "Diffusion of Ga through Ta₂N, by Ta vacancies", "series": ["Ga in conducting nitrides, on a metal's site", "Guests in Ta₂N, on the Ta site"], "method": "Plane-wave PAW DFT in our DFT code, in a neutral periodic cell of the ideal crystal, of fixed size, at 0 K, with no zero-point energy or spin–orbit coupling. The learned potential PET-OMat-S 1.0 proposed starting structures, and gives none of the values. r²SCAN relaxed them with quicker settings: a 2×2×2 k-mesh, a smearing of 0.2 eV, coarser grids, larger cores for a host's late metals, and plane waves that fade out around 390 eV. r²SCAN's energies are single points at those structures, on a 6×6×6 mesh (interpolated from a coarser one) with that cutoff at 510 eV and a search for lower electronic and magnetic states, and are extrapolated from a smearing of 0.1 eV to none. PBEsol, RPBE and optB86b-vdW gave single points on the coarse mesh, with spin only where r²SCAN has moments and with those structures stretched to each one's own lattice, and take r²SCAN's correction for the mesh. Tantalum has 13 valence electrons.", "search": "The potential found 29 forms and tried 114 paths between them. r²SCAN then made 18 relaxations, screened the saddles that could matter by single points, and made 12 climbing-image elastic bands, from bent starts. No saddle's vibrations were calculated. The search allows one vacancy, within 5.5 Å of the guest, and at most one host atom on a wrong site, so it leaves out clusters of vacancies. This is diffusion through the perfect lattice, while in a real film grain boundaries are often much faster.", "definitions": "The migration barrier is the highest saddle of the lowest path found on which the guest can travel without end, over the defect's lowest form. The pair has to travel as a whole, so the vacancy must also get round the guest, or leave it and come back. A binding energy is positive where the two attract. The activation energies are the highest saddle over the lone guest on its site, with and without the cost of making the vacancy, and hold at low temperature while few guests are paired. But where a vacancy costs less than the binding energy, most guests on these sites are paired in equilibrium, so the one with equilibrium vacancies counts from the pair, and equals the migration barrier. Clusters aren't allowed for. A guest that prefers another sort of site has to pay that difference too. A removed host atom goes to a reservoir at either of two limits. Each is where the host meets that pure element (body-centred cubic Ta; N₂ gas) or, if that comes first, where the other element's vacancies cost nothing. Each method has its own limits, which are named as in r²SCAN. These are outer bounds, which ignore antisites, the host's other compounds and any that the guest would form. A relaxation volume is by how much the defect would swell the crystal at a fixed shape (which the bulk modulus also assumes), and directions are on the conventional cell's three axes.", "known_errors": "Against measurements, the main method's activation energies with equilibrium vacancies, taken at a pure element's chemical potential or midway between the two and not at these records' narrower limits, were 51% off on average (2.25 eV, and at worst 101% too high, for Mo in MoSi₂) for 10 cases in TiC, ZrC, NbC, NiAl, MoSi₂, TiSi₂, CoSi₂ and TiN, and 9 were too high. That misses our mark for the values. The other functionals erred alike. The cell's size and the search's limits explain a part. The rest, which wasn't tested, is probably that real samples are off stoichiometry, and diffuse by clusters of defects or along boundaries. So diffusion in a real film may be many decades faster. The barrier wasn't checked apart from the other terms. In tests, a final mesh 1.6 times as dense moved 9 barriers by 0.01 eV on average (0.4% of their size, and 0.03 eV at most), and 21 vacancies' formation energies by 0.03 eV on average (1.4% of their size, and 0.13 eV at most). Cells of twice the size moved 14 barriers by 0.09 eV on average (3.0% of their size, and 0.39 eV at most), and 12 vacancies' formation energies by 0.07 eV on average (2.3% of their size, and 0.29 eV at most). VASP in our DFT code's place moved 7 barriers by 0.01 eV on average (0.3% of their size, and 0.02 eV at most), and 4 vacancies' formation energies by 0.01 eV on average (0.3% of their size, and 0.02 eV at most). The search can miss a lower path or form. Of 53 routes that a test searched again, twice as hard and with other potentials, 4 ended with a saddle or a resting form over 0.1 eV lower, and 2 with one that much higher, by up to 23% of the barrier. Binding energies are less sure in proportion. The denser mesh moved 7 of them by 0.03 eV on average (9% of their size, and 0.06 eV at most), and the larger cells moved 10 by 0.04 eV (10%, and 0.14 eV at most).", "host": {"name": "Ta₂N", "structure": "ε-Fe₂N type, a hexagonal metal with half its octahedral holes filled", "space_group": "P-31m (162)", "r²SCAN lattice constants, Å": [5.29, 5.29, 4.931], "r²SCAN bulk modulus, GPa": 298, "supercell": "108 sites, at least 11.67 Å from their images", "formation energy, eV per atom": {"r²SCAN": -1.03, "PBEsol": -1.06, "RPBE": -0.78, "optB86b-vdW": -1.03}, "r²SCAN mean Bader charges, e": {"Ta": 0.93, "N": -1.86}, "r²SCAN chemical potentials, in eV from the pure elements'": {"Ta-rich": {"Ta": 0.0, "N": -3.09}, "N-rich": {"Ta": -1.54, "N": 0.0}}}, "values": {"migration barrier, eV": {"r²SCAN": 3.89, "PBEsol": 3.84, "RPBE": 3.65, "optB86b-vdW": 3.77}, "vacancy's formation energy, eV": {"against pure Ta": {"r²SCAN": 2.55, "PBEsol": 2.77, "RPBE": 2.24, "optB86b-vdW": 2.67}, "Ta-rich": {"r²SCAN": 2.55, "PBEsol": 2.77, "RPBE": 2.24, "optB86b-vdW": 2.67}, "N-rich": {"r²SCAN": 1.0, "PBEsol": 1.18, "RPBE": 1.06, "optB86b-vdW": 1.12}}, "activation energy with equilibrium vacancies, eV": {"Ta-rich": {"r²SCAN": 5.74, "PBEsol": 6.05, "RPBE": 5.26, "optB86b-vdW": 5.82}, "N-rich": {"r²SCAN": 4.2, "PBEsol": 4.46, "RPBE": 4.09, "optB86b-vdW": 4.28}}, "binding energy of the lowest pair, eV": {"r²SCAN": 0.7, "PBEsol": 0.56, "RPBE": 0.63, "optB86b-vdW": 0.62}, "activation energy at a fixed concentration of vacancies, eV": {"r²SCAN": 3.2, "PBEsol": 3.28, "RPBE": 3.03, "optB86b-vdW": 3.16}, "r²SCAN binding energy of a pair 4.93 Å apart, partly with the quicker settings, eV": -0.04, "the path's highest hop that moves the guest": {"in which": "an atom of Ta moves 3.04 Å and the guest moves 1.99 Å", "its top over the lowest pair, eV": {"r²SCAN": 3.46, "PBEsol": 3.35, "RPBE": 3.27, "optB86b-vdW": 3.3}}, "directions": "That barrier is for travel within the (0 0 1) plane or any equivalent. A vacancy that goes further than 5.5 Å from the guest wasn't tried, and might open more directions at that barrier.", "migration barrier in all three dimensions (an upper bound), eV": {"r²SCAN": 4.1, "PBEsol": 3.95, "RPBE": 3.86, "optB86b-vdW": 3.89}, "agreement": "r²SCAN, PBEsol, RPBE and optB86b-vdW put the migration barrier from 3.65 to 3.89 eV, a spread of 6% of r²SCAN's value."}, "rates": {"about": "Each is log₁₀ of a rate in s⁻¹, as ν exp(−E/kT) with that functional's energy. ν is 3.1 THz, the frequency in a sine-shaped well of the limiting hop's r²SCAN height, length and mass. That leaves out the entropy and the number of equivalent hops, which can add two or more decades, and an error of 0.1 eV is 0.75 decades at 400 °C.", "one pair's passages over the highest saddle": {"100 °C": {"r²SCAN": -40.1, "PBEsol": -39.3, "RPBE": -36.9, "optB86b-vdW": -38.5}, "400 °C": {"r²SCAN": -16.7, "PBEsol": -16.2, "RPBE": -14.9, "optB86b-vdW": -15.8}, "800 °C": {"r²SCAN": -5.8, "PBEsol": -5.5, "RPBE": -4.7, "optB86b-vdW": -5.2}}}, "the lowest form, in r²SCAN": {"form": "The guest lies off the sites, 1.55 Å from the nearest. Empty sites: Ta (1.5 Å from the guest), Ta (1.6 Å from the guest).", "guest's nearest atoms' distances, Å": {"N": [2.02], "Ta": [2.58, 2.58]}, "guest's Bader charge, e": 0.01, "guest's Bader volume, Å³": 16.8, "guest's moment, μB": 0.0, "relaxation volume, Å³": -1.8, "atoms around the guest (x y z from it, Å)": "N 1.75 1.01 0.00; Ta -1.98 0.96 1.34; Ta -0.16 -2.20 -1.34; Ta 0.75 2.44 1.16; Ta 2.49 -0.57 -1.15; N -1.02 -0.64 -2.53; N -1.07 -0.57 2.53; Ta -2.71 -0.58 -1.22; Ta -1.86 -2.06 1.22"}, "the highest saddle, in r²SCAN": {"on a hop in which": "an atom of Ta moves 3.06 Å", "that atom's nearest atoms' distances, Å": {"N": [1.94]}, "guest's nearest atoms' distances, Å": {"N": [2.13, 2.25, 2.72], "Ta": [2.58, 2.76]}, "guest's Bader charge, e": -0.03, "guest's Bader volume, Å³": 14.4, "guest's moment, μB": 0.0, "relaxation volume, Å³": 0.7, "atoms around the guest (x y z from it, Å)": "N 1.73 -0.28 1.21; N -1.09 1.34 -1.43; Ta -1.49 -2.09 0.14; N -1.10 -1.78 -1.73; Ta 0.75 1.28 2.34; Ta 2.49 1.25 -0.08; Ta -0.17 2.80 -0.13; Ta 0.68 1.27 -2.62; Ta 0.70 -1.74 2.34; Ta -2.77 1.18 -0.13; Ta 2.42 -1.81 -0.12; Ta -1.94 -0.28 2.31; Ta 0.73 -1.77 -2.57; Ta -1.92 -0.21 -2.67; N 1.60 2.78 -1.34"}, "path": {"about": "Energies here are r²SCAN's with the quicker settings, over form A, which is the lowest with the final ones. These hops can be repeated without end, and each round advances the guest by 2.65 Å along [0 1 0] on average.", "forms": {"A": {"energy, eV": 0.0, "form": "The guest lies off the sites, 1.55 Å from the nearest. Empty sites: Ta (1.5 Å from the guest), Ta (1.6 Å from the guest)."}, "B": {"energy, eV": 0.26, "form": "The guest lies off the sites, 1.5 Å from the nearest. Empty sites: Ta (1.5 Å from the guest), Ta (1.5 Å from the guest)."}, "C": {"energy, eV": 0.3, "form": "The guest is on a site of Ta, 0.15 Å from its centre. Empty site: Ta (2.9 Å from the guest)."}, "D": {"energy, eV": 0.54, "form": "The guest lies off the sites, 1.1 Å from the nearest. Empty sites: Ta (1.1 Å from the guest), Ta (2.0 Å from the guest)."}, "E": {"energy, eV": 0.68, "form": "The guest is on a site of Ta, 0.33 Å from its centre. Empty site: Ta (2.8 Å from the guest)."}}, "hops": [{"from": "B", "to": "C", "in which": "the guest moves 1.37 Å", "top, eV": 0.39}, {"from": "C", "to": "D", "in which": "an atom of Ta moves 3.04 Å and the guest moves 1.99 Å", "top, eV": 3.44}, {"from": "D", "to": "E", "in which": "an atom of Ta moves 3.06 Å", "top, eV": 3.87}, {"from": "E", "to": "D", "in which": "the guest moves 1.72 Å", "top, eV": 0.69}, {"from": "D", "to": "C", "in which": "an atom of Ta moves 3.04 Å and the guest moves 1.99 Å", "top, eV": 3.44}, {"from": "C", "to": "B", "in which": "the guest moves 1.37 Å", "top, eV": 0.39}]}, "run_times": ["r²SCAN relaxation of the perfect supercell, in our DFT code (108 atoms): 62 s on 16 vCPUs (AMD EPYC).", "r²SCAN single points at the full cutoff, on the fine mesh with a search for lower electronic states, and on the coarse mesh, in our DFT code, 2 runs (107 to 108 atoms): 356 to 373 s each on 32 vCPUs (AMD EPYC).", "single points in PBEsol, RPBE, optB86b-vdW, in our DFT code, 2 runs (107 to 108 atoms): 112 to 140 s each on 8 vCPUs (AMD EPYC).", "relaxations of a reference crystal or molecule in each functional, in our DFT code, 8 runs (1 to 9 atoms): 5 to 79 s each on 8 vCPUs (AMD EPYC).", "a search for forms and paths with the learned potential PET-OMat-S 1.0, which only proposes structures (107 atoms): 1,136 s on 8 vCPUs (AMD EPYC).", "a stretch of the search for the lowest path, which is many r²SCAN relaxations and elastic bands, in our DFT code (107 atoms): 273 s on one H100.", "r²SCAN single points at the full cutoff, on the fine mesh with a search for lower electronic states, and on the coarse mesh, in our DFT code, 7 runs (107 to 108 atoms): 34 to 53 s each on one H100.", "single points in PBEsol, RPBE, optB86b-vdW, in our DFT code, 2 runs (107 to 108 atoms): 13 to 54 s each on one H100.", "a search for single sites' forms with the learned potential PET-OMat-S 1.0, which only proposes structures, 2 runs (107 to 108 atoms): 90 to 506 s each on 4 vCPUs (AMD EPYC).", "r²SCAN relaxations of one site, in our DFT code, 2 runs (107 to 108 atoms): 120 to 264 s each on 8 vCPUs (AMD EPYC, AMD EPYC 9755)."]}